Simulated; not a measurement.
{"formula": "La6Mg5In", "space_group": "Cmmm", "property": "optical response and colour of a metal", "method": {"name": "r²SCAN", "program": "dft", "known_error": "In our tests on 21 metals, its reflectance near 633 nm missed the measured one by 4 percentage points in the median, but by 19 to 28 in copper, TiN and AuAl₂, and in an earlier test by 38 in VN."}, "notes": ["The spectrum is that of independent particles, without local fields or spin–orbit coupling. The free electrons' damping isn't calculated, but taken as 0.1 eV. The transitions between bands are smeared by 0.1 eV, and their lifetimes, which would smooth peaks and dips, are left out.", "A reflectance is a flat surface's at normal incidence, and the colour is that of its mirror reflection in daylight. They and ε are means over polarisations. The film is free-standing and has that mean ε, and the sunlight is AM1.5G. The sphere is far smaller than the wavelength, and a value for a range is a mean over photon energy.", "r²SCAN misplaces the f levels of La, so the transitions from or to them are unreliable.", "The lowest plasmon is taken as the first energy at which ε₁ rises through zero with an ε₂ under 2, or under 5 if that zero is sharp. The strongest peak of energy loss can lie far higher. Over 8 eV ε₁ often grazes zero, so the plasmon can be many eV wide, and another zero could have counted. Its energy hasn't been tested against measurement."], "values": {"unscreened_plasma_energy_of_free_electrons_eV": 2.56, "least_unscreened_plasma_energy_over_polarisations_eV": 2.26, "polarisation_of_plasmon_and_onset": "along c", "lowest_plasmon_eV": 10.47, "interband_onset_eV": null, "reflectance_percent": {"450 nm": 58, "550 nm": 56, "633 nm": 61, "650 nm": 61}, "permittivity_at_633_nm": {"ε1": -6.7, "ε2": 19}, "interband_ε2": {"0.5 eV": 31, "0.75 eV": 26, "1 eV": 35, "1.25 eV": 36, "1.5 eV": 29, "2 eV": 18, "3 eV": 10, "5 eV": 4.7}, "plasmonic_quality_−ε1/ε2_at_633_nm": 0.35, "colour_CIELAB": {"L*": 80, "a*": 3, "b*": 0, "C*": 3}, "sunlight_absorbed_by_an_opaque_piece_percent": 40, "daylight_through_a_10_nm_film_percent": 26, "width_of_hyperbolic_range_eV": 0.0, "absorption_of_a_small_sphere_in_water_um2_per_um3": {"400 to 700 nm": 18, "700 to 1350 nm": 4.5}, "mean_interband_ε2_from_800_to_2500_nm": 31}, "structure": {"cell": {"a": 5.618, "b": 16.865, "c": 7.943}, "sites": [["La", "4k", 0, 0, 0.2535], ["La", "8n", 0, 0.3344, 0.2505], ["Mg", "2b", 0.5, 0, 0], ["Mg", "4i", 0, 0.1668, 0], ["Mg", "4j", 0, 0.1705, 0.5], ["In", "2c", 0.5, 0, 0.5]], "relaxed_in": "r²SCAN", "starting_structure": "a calculated one from the Alexandria database"}, "ground_state": {"method": "r²SCAN", "program": "dft", "energy_above_hull_meV_per_atom": 10, "magnetic_order": "none"}, "notes_on_the_results": {"notes": ["The free electrons' plasma energy is 2.56 eV (2.6 along a, 2.3 along b and 2.8 along c). The plasmon is given for light polarised along c, where the crystal conducts best. That polarisation's ε₁ first rises through zero at 0.63 eV, but with an ε₂ of 29 that is too damped to count as a plasmon. The lowest zero that is sharp, or has little loss, is the plasmon at 10.47 eV.", "Up to 8 eV, the mean ε₂ of the transitions between bands has local peaks of 39 at 1.1 eV and 5.3 at 5.4 eV. For light polarised along c, the ε₂ of the transitions between bands is already over 1 at 0.3 eV, the lowest energy that is looked at, so no onset is given. A clear window, in which it stays under 1 just above the plasmon, is looked for only where the plasmon lies under 5 eV.", "At 633 nm, depending on the polarisation, it reflects 59% along a, 61% along b and 62% along c, a contrast of 3 points.", "Between 0.5 and 5 eV, a small sphere of it in water absorbs with its most prominent peak at 4.44 eV, where its cross-section for each volume is 119 μm² per μm³ and ε is −2.4 + 3.4i. The sphere's plasmon needs ε₁ near −3.5 and a small ε₂.", "From 1.26 eV to 1.31 eV, ε₁ is negative for one polarisation and positive for another. But to count as hyperbolic it has to be larger in size than ε₂ in both, and no such range is 0.05 eV wide. Within that stretch it comes nearest at 1.28 eV, where ε is −0.78 + 35i along a, 0.57 + 35i along b and −0.02 + 34i along c."]}, "run_times": {"this_property": ["r²SCAN single point with independent-particle optics (12 atoms, 160 k-points, 80-point k-mesh for the optics, 240 bands, k·p interpolation between the k-points): 3.6 min on 4 vCPUs (AMD EPYC)."]}}